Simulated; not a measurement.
{"formula": "BaNi2Al5", "space_group": "Immm", "property": "surface energy and work function", "of": {"face": "(0 1 1)", "termination": "half a plane of Ba, with Al at 0.83 Å beneath it as cut"}, "method": {"name": "r²SCAN on a slab", "program": "dft", "known_error": "In our r²SCAN tests, work functions were 0.2 eV too low on average and up to 0.7 (37 faces of 16 crystals), and five elements' mean surface energies within 21% of measurement; compounds' are untested."}, "notes": ["The slab has no spin, so any moment that Ni would take up at the face is left out.", "The surface stress is rough: in our test on one face of a metal, it went from 0.8 to 1.9 N/m with the mesh and the thickness.", "The cut leaves half of one plane on each side, and a face that ends in a whole plane can have very different values.", "The slab is bare and stoichiometric. A learned potential (PET-OMat) chose its cut and starting positions, from which r²SCAN relaxed it. A reconstruction may have been missed, and no other thickness was tried."], "structure": {"cell": {"a": 4.055, "b": 7.091, "c": 10.188}, "sites": [["Ba", "2a", 0, 0, 0], ["Ni", "4j", 0.5, 0, 0.2753], ["Al", "2d", 0.5, 0, 0.5], ["Al", "8l", 0, 0.1869, 0.3298]], "relaxed_in": "r²SCAN", "starting_structure": "a calculated one from the Alexandria database", "slab": {"atoms": 48, "thickness_A": 17.5, "surface_cell": {"a": 6.53, "b": 8.11, "gamma": 108.1}}}, "values": {"surface_energy_J_per_m2": 1.27, "work_function_eV": 2.33, "tensile_surface_stress_averaged_over_directions_N_per_m": 0.1, "outer_atoms_move_out_from_slab_middle_A": {"Ba": 0.0}}, "ground_state": {"method": "r²SCAN", "program": "dft", "energy_above_hull_meV_per_atom": 30, "magnetic_order": "none"}, "notes_on_the_results": {"notes": ["The cut breaks 27.8 Ba–Al (3.47 to 3.61 Å), 7.9 Al–Al (2.75 Å), 7.9 Ba–Ni (3.46 Å), 7.9 Ni–Al (2.47 Å) and 4.0 Ba–Ba (4.06 Å) bonds per nm², for the two new faces together.", "Another cut of this face gives 1.32 J/m², as the mean of its two sides."]}, "run_times": {"this_property": ["The learned potential PET-OMat, first guess at the structure, which DFT may not use (8 atoms): 9 s on 4 vCPUs (AMD EPYC).", "The learned potential PET-OMat, screening and relaxations of candidate slabs, 3 runs (at most 112 atoms): from 28 s (1 face) to 4.2 min (13 faces) on 16 vCPUs, summing to 5.8 min.", "r²SCAN relaxation in a fixed cell, 4 runs (cell with vacuum, 5 steps): from 29 s (48 atoms, 24 k-points) to 80 s (32 atoms, 36 k-points) on 16 vCPUs, summing to 4.2 min.", "r²SCAN single point, 8 runs: from 12 s (8 atoms, 1,536 k-points) to 1.8 min (48 atoms, 63 k-points, cell with vacuum) on 16 vCPUs, summing to 7.7 min.", "Together these used 4.7 vCPU-hours.", "These runs were for 4 cuts of its faces together."]}}